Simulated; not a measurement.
{"formula": "RuRhZnGe", "space_group": "F-43m", "property": "plasma frequency and Fermi velocity", "method": {"name": "r²SCAN", "program": "The DFT code and BoltzTraP2 26.3.1", "known_error": "In our tests on 28 metals, its plasma frequencies missed the measured ones by 13% in the median and were mostly too high, most of all in the magnets Fe and FeSn, at 1.7 and 2.6 times the measured."}, "notes": ["BoltzTraP2 interpolated the bands from 145 irreducible k-points. The sums over the Fermi surface are at 300 K, without spin–orbit coupling. The plasma frequency is Drude's, unscreened. All electrons are taken to have one mean free path λ, which isn't calculated. Correlations that make electrons heavier are left out."], "values": {"plasma_frequency_eV": 6.16, "rms_fermi_velocity_1e5_m_per_s": 8.27, "resistivity_times_mean_free_path_1e-16_ohm_m2": 11.0}, "structure": {"cell": {"a": 5.974}, "sites": [["Ru", "4a", 0, 0, 0], ["Rh", "4b", 0.5, 0.5, 0.5], ["Zn", "4c", 0.25, 0.25, 0.25], ["Ge", "4d", 0.75, 0.75, 0.75]], "relaxed_in": "r²SCAN", "starting_structure": "a calculated one from the Alexandria database"}, "ground_state": {"method": "r²SCAN", "program": "dft", "energy_above_hull_meV_per_atom": 16, "magnetic_order": "none"}, "notes_on_the_results": {"notes": ["On their own k-mesh, these sums have 0.28 states per eV and atom at the Fermi level."]}, "run_times": {"this_property": ["r²SCAN single point with band energies, 3 runs (4 atoms, 9×9×9 k-mesh): from 7 s (bands at 56 k-points) to 16 s (bands at 320 k-points) on 4 vCPUs (AMD EPYC), summing to 32 s.", "BoltzTraP2, band interpolation and Boltzmann transport, 2 runs (4 atoms, 3 bands): 7 s (56 irreducible k-points) and 8 s (145 irreducible k-points) on 4 vCPUs (AMD EPYC).", "Together these used 3.1 vCPU-minutes."]}}